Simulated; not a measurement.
{"formula": "Al2SnTe", "space_group": "I-42d", "property": "lattice thermal conductivity", "of": {"temperature_K": 300}, "method": {"name": "the phonons' Boltzmann equation with three-phonon, four-phonon and isotope scattering, and wave-like tunnelling between branches, on forces from r²SCAN+rVV10", "program": "The DFT code, phono3py 4.13 and FourPhonon 1.3, with our own scripts for the force constants", "known_error": "In our test of r²SCAN near 300 K on 44 crystals that are bonded in three dimensions, it lay typically 13% above single crystals' measured values and 50% above polycrystals', and one in ten was off by a factor of 2."}, "notes": ["The crystal is taken as perfectly ordered, and any mixing of its elements on one kind of site, as in a solid solution, would usually lower the conductivity, and greatly if their masses differ widely.", "The conductivity is a mean over directions, for the perfect lattice as it is at 0 K, whether or not that survives to this temperature.", "The force constants were fitted to the forces in 140 randomly displaced supercells, with Born charges found by perturbation theory with r²SCAN.", "The strongest bonds set the cubic forces' share, which says little of a loosely held atom.", "The carriers' medians are weighted by the heat that each mode carries, and that of the free path needn't be the product of the other two. These medians follow whichever modes still carry the heat, so more scattering can raise them.", "Branches are counted from the lowest at each wavevector.", "The phonons' mesh has 1,210 wavevectors, and a listed mode's share of the heat is that of all its equivalent wavevectors together. The modes nearest Γ also stand for the longer waves that the mesh misses, so their shares, and those of the lowest frequencies, depend on the mesh.", "Tunnelling between branches is in the conductivity, and is left out of the shares of the heat and of the medians.", "The grains' walls are taken to scatter every phonon. The values by axis within one grain have the bulk crystal's tunnelling.", "Wavevectors q are in the reciprocal axes of the conventional cell.", "The values leave out spin–orbit coupling.", "The remaining notes are on the crystal's structure and ground state.", "The gap in r²SCAN+rVV10 is typically 20 to 30% too narrow, by our tests.", "With spin–orbit coupling a gap in r²SCAN+rVV10 is usually too narrow, so it needn't be nearer the real one than the gap without."], "values": {"conductivity_W_per_m_K": 18, "conductivity_by_axis_W_per_m_K": {"a": 19, "b": 19, "c": 17}, "isotopically_pure_conductivity_W_per_m_K": 19, "conductivity_in_100_nm_grains_W_per_m_K": 6.7, "conductivity_by_axis_within_one_100_nm_grain_W_per_m_K": {"a": 7.1, "b": 7.1, "c": 5.8}, "frequency_below_which_heat_is_carried_in_100_nm_grains_cm-1": {"50%": 62, "90%": 97}, "percent_of_heat_by_the_lowest_three_branches_in_100_nm_grains": 46, "lattice_thermal_diffusivity_mm2_per_s": 14, "isochoric_heat_capacity_MJ_per_m3_K": 1.27, "heat_carriers": {"median_free_path_nm": 250, "median_speed_km_per_s": 2.3, "median_lifetime_ps": 100, "percent_of_heat_capacity_that_carries_half_the_heat": 1.1}, "frequency_below_which_heat_is_carried_cm-1": {"50%": 38, "90%": 82}, "percent_of_heat_by_frequency_cm-1": {"0 to 20": 15, "20 to 30": 20, "30 to 40": 19, "40 to 50": 13, "50 to 60": 7, "60 to 70": 6, "70 to 80": 9, "80 to 90": 7, "90 to 100": 2, "over 100": 3}, "percent_of_heat_by_branch": {"1": 25, "2": 27, "3": 21, "4": 2, "5": 3, "6": 5, "7 to 24": 16}, "modes_that_carry_the_most_heat": [{"branch": 2, "at": "q = (1/11, 0, 0)", "equivalent_wavevectors": 4, "frequency_cm-1": 14, "speed_km_per_s": 2.8, "lifetime_ps": 1100, "percent_of_heat": 4.6}, {"branch": 3, "at": "q = (1/11, 0, 0)", "equivalent_wavevectors": 4, "frequency_cm-1": 20, "speed_km_per_s": 4.1, "lifetime_ps": 460, "percent_of_heat": 4.3}, {"branch": 3, "at": "q = (1/11, 0, 1/5)", "equivalent_wavevectors": 8, "frequency_cm-1": 33, "speed_km_per_s": 4.3, "lifetime_ps": 190, "percent_of_heat": 3.5}, {"branch": 3, "at": "q = (1/11, 1/11, 0)", "equivalent_wavevectors": 4, "frequency_cm-1": 32, "speed_km_per_s": 4.4, "lifetime_ps": 310, "percent_of_heat": 2.9}, {"branch": 3, "at": "q = (0, 0, 1/5)", "equivalent_wavevectors": 2, "frequency_cm-1": 22, "speed_km_per_s": 4.1, "lifetime_ps": 520, "percent_of_heat": 2.8}, {"branch": 1, "at": "q = (1/11, 0, 1/5)", "equivalent_wavevectors": 8, "frequency_cm-1": 15, "speed_km_per_s": 2.0, "lifetime_ps": 560, "percent_of_heat": 2.2}, {"branch": 1, "at": "q = (1/11, 0, 0)", "equivalent_wavevectors": 4, "frequency_cm-1": 13, "speed_km_per_s": 2.7, "lifetime_ps": 510, "percent_of_heat": 2.0}, {"branch": 2, "at": "q = (1/11, 0, 1/5)", "equivalent_wavevectors": 8, "frequency_cm-1": 21, "speed_km_per_s": 2.8, "lifetime_ps": 240, "percent_of_heat": 1.9}], "heat_capacity_weighted_anharmonic_linewidth_percent_of_frequency": 0.7, "cubic_forces_at_classical_thermal_displacements_percent_of_harmonic": 18, "four_phonon_percent_of_heat_carrying_phonons_scattering": 14, "tunnelling_percent_of_conductivity": 1}, "structure": {"cell": {"a": 6.21, "c": 12.451}, "sites": [["Al", "8d", 0.2336, 0.25, 0.125], ["Sn", "4a", 0, 0, 0], ["Te", "4b", 0, 0, 0.5]], "relaxed_in": "r²SCAN+rVV10", "starting_structure": "a calculated one from the Alexandria database"}, "ground_state": {"method": "r²SCAN+rVV10", "program": "dft", "energy_above_hull_meV_per_atom": 82, "magnetic_order": "none"}, "notes_on_the_results": {"notes": ["The conductivity would be 17% higher without four-phonon scattering, and 1% higher in the relaxation-time approximation.", "Our own correction for the longest sound waves, which phono3py's mesh samples poorly, gives 12% of the conductivity.", "By the fitted force constants, the lowest optical mode at Γ is 60 cm⁻¹, moving the atoms mostly perpendicular to c, with 43% of its kinetic energy on Sn, 38% on Te and 19% on Al; and the lowest mode of the waves that double the cell, at q = (1/2, 1/2, 0), is 43 cm⁻¹, moving the atoms mostly perpendicular to c, with 42% of its kinetic energy on Te, 40% on Sn and 18% on Al.", "A separate calculation of its harmonic spectrum, by frozen waves, found no imaginary mode at its own wavevectors."]}, "run_times": {"this_property": ["Drawing of randomly displaced supercells: 1 s on 4 vCPUs (Intel Xeon).", "r²SCAN+rVV10 single point, 135 runs: from 8 s (24 atoms, 9 k-points) to 1.7 min (32 atoms, 12 k-points) on 4 vCPUs, summing to 68 min.", "r²SCAN+rVV10 single point, 9 runs: from 6 s (24 atoms, 12 k-points) to 24 s (40 atoms, 12 k-points) on 16 vCPUs, summing to 2.1 min.", "r²SCAN DFPT permittivity and Born charges with their ground state (8 atoms, 5×5×5 k-mesh, 9×9×9 k-mesh for the density and further k-points of its own for the field's response): 3.1 min on 4 vCPUs (Intel Xeon Platinum 8259CL).", "phono3py and FourPhonon, phonon Boltzmann transport with three-phonon scattering and randomly sampled four-phonon processes, after a fit of force constants to given forces (8 atoms, 1,210 three-phonon q-points): 3.1 min on 16 vCPUs (Intel Xeon).", "Together these used 6.2 vCPU-hours."]}}